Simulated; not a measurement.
{"material": "amorphous Zr₇₇Ni₉P₈Ta₆", "nominal_atomic_percent": {"Ni": 9.0, "P": 8.0, "Ta": 6.0, "Zr": 77.0}, "how_its_cells_were_made": "The learned potential PET-MAD-S 1.6 cooled 6 melts of about 100 atoms (starting temperature 2300 to 2500 K) at 25 to 28 K/ps, with its pressure corrected to DFT's, to 45% of their starting temperature, and then to 300 K in a few ps. VASP, in r²SCAN at one k-point, without spin, then relaxed each glass's atoms and volume at 0 K. So fast a quench leaves more disorder than a real glass has, and the composition may really crystallise or unmix.", "cell": "Number 1 of 6. One cell's values scatter about the glass's.", "atoms_in_the_cell": {"Ni": 9, "P": 8, "Ta": 6, "Zr": 77}, "structure": {"method": "A learned potential's quench, relaxed in r²SCAN by VASP.", "cubic_cell_side_angstrom": 12.782, "positions_angstrom": {"Ni": [[11.49, 2.79, 0.53], [0.92, 4.69, 10.0], [11.87, 6.52, 1.85], [2.51, 2.15, 2.04], [6.51, 8.34, 1.21], [7.8, 4.88, 0.57], [6.3, 9.11, 11.05], [2.58, 8.71, 3.95], [5.43, 10.82, 7.49]], "P": [[9.44, 0.07, 1.71], [4.69, 3.91, 11.16], [0.04, 6.09, 6.46], [6.84, 6.86, 4.57], [11.5, 11.38, 9.83], [0.88, 2.42, 6.79], [8.56, 6.71, 9.38], [4.4, 6.3, 7.87]], "Ta": [[10.47, 9.18, 3.35], [8.78, 10.33, 1.44], [1.88, 8.54, 10.98], [3.65, 4.58, 2.55], [3.63, 12.34, 8.55], [1.97, 3.02, 4.42]], "Zr": [[2.11, 12.74, 3.58], [11.98, 3.84, 5.19], [10.32, 5.25, 0.27], [11.9, 0.96, 8.58], [5.66, 2.53, 0.76], [2.23, 10.31, 1.18], [0.45, 8.53, 2.55], [12.16, 8.65, 6.39], [8.87, 2.5, 0.8], [11.23, 6.59, 4.31], [12.73, 10.28, 11.86], [3.7, 2.02, 6.66], [7.09, 9.68, 3.66], [7.61, 11.52, 6.55], [8.55, 7.12, 2.4], [11.81, 3.94, 8.17], [3.46, 10.94, 11.28], [0.25, 6.98, 8.97], [2.32, 6.6, 1.16], [0.01, 10.84, 4.61], [8.86, 2.01, 3.89], [0.95, 10.17, 8.66], [6.69, 2.46, 5.9], [3.09, 5.93, 10.28], [1.05, 0.61, 0.51], [4.65, 4.99, 5.37], [6.06, 10.67, 0.44], [4.52, 1.19, 10.89], [8.82, 4.88, 5.34], [10.74, 8.67, 9.65], [6.55, 1.13, 8.49], [6.09, 6.23, 10.14], [4.3, 8.79, 9.07], [12.58, 2.89, 11.16], [4.74, 2.14, 3.64], [4.34, 8.15, 12.28], [10.98, 0.17, 12.09], [6.76, 4.49, 2.98], [8.13, 7.47, 11.96], [1.47, 12.62, 6.74], [7.26, 3.39, 11.07], [11.78, 1.4, 2.57], [7.6, 0.29, 12.18], [10.3, 6.48, 7.42], [9.79, 2.29, 10.49], [1.76, 6.07, 4.3], [9.64, 11.76, 4.19], [0.25, 6.22, 12.02], [10.72, 11.14, 7.15], [5.32, 8.59, 6.08], [2.95, 10.32, 5.93], [8.92, 8.5, 5.7], [10.15, 4.17, 2.81], [8.43, 3.95, 8.28], [4.07, 0.15, 1.12], [4.95, 12.46, 5.43], [5.4, 5.64, 0.36], [6.13, 11.34, 9.92], [2.56, 3.56, 12.64], [6.83, 12.73, 2.69], [1.27, 12.69, 10.43], [2.18, 4.69, 7.25], [11.73, 11.22, 1.81], [2.13, 2.46, 9.22], [10.82, 8.35, 0.32], [7.02, 6.33, 7.22], [0.44, 4.26, 2.11], [8.98, 12.32, 9.36], [11.87, 0.85, 5.38], [9.4, 1.34, 6.86], [5.17, 3.83, 8.49], [10.57, 5.37, 10.33], [2.32, 7.65, 6.9], [4.7, 7.34, 3.0], [9.09, 10.35, 11.43], [7.74, 9.09, 8.62], [4.38, 10.53, 3.08]]}}, "density": {"method": "The volume that VASP's r²SCAN gave after the learned potential's quench.", "known_error": "Against 31 measured amorphous metals it was 3% high on average, and its root-mean-square error in a change was 9%.", "g_per_cm3": 7.07}, "resistivity": {"method": "Calculated by the Kubo–Greenwood formula, in r²SCAN without spin, by our plane-wave PAW DFT code, at 500 eV on a shifted 3×3×3 mesh. The formula's delta function is broadened to a half-width of 0.1 eV at 1/e of its height. The conductivity is averaged over the axes. The structure is VASP's relaxed one, with no thermal motion, so the temperature enters only by the Fermi function. Spin–orbit coupling, localisation beyond the cell, and a real sample's impurities, voids and surfaces are left out.", "known_error": "It narrowly missed our bar on 93 measured amorphous metals with under 40% of Mn, Fe and Co. It was about 10% low on average, and the root-mean-square error of the logarithm was 26% (32% among films), against 53% for one constant. By a split made afterwards, the 71 that are based on transition metals give 21% against 28%, with 83% of clearly different pairs in the right order, where our bar is 85%. All ten that measure over 300 µΩ cm came out at 0.4 to 0.7 of that. Only one of the 93 held nitrogen, and none was a boride or phosphide of an early transition metal.", "at_300_k_microohm_cm": 174.0, "at_other_broadenings_microohm_cm": {"0.05 eV": 177.0, "0.2 eV": 170.0, "0.4 eV": 159.0}, "notes_on_the_results": {"cautions": ["Among the checked alloys that were calculated at 100 to 200 µΩ cm, one constant did as well as this method (22%), so a small difference from another such alloy may not be real."]}}, "density_of_states": {"method": "Our sums over the same levels, in r²SCAN without spin, by our plane-wave PAW DFT code, each broadened by exp(−x²/s²) with s = 0.15 eV, and counting both spins.", "known_error": "It wasn't checked against measurements. A measured Sommerfeld coefficient is larger than the bare one, by the electrons' coupling to vibrations and spins.", "at_the_fermi_level_per_ev_and_atom": 0.94}, "run_times": ["r²SCAN ground state and Kubo–Greenwood sums in our DFT code (100 atoms): 404 s on 16 vCPUs (AMD EPYC)."]}